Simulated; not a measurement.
{"formula": "Na5TlO4", "space_group": "Pbca", "property": "Bader charges", "method": {"name": "r²SCAN, with Bader's analysis of the density", "program": "our DFT code", "known_error": "In our tests on over 100 crystals, our DFT code's and VASP's mean charges of an element differed by 0.01 e in the median, and by about 0.3 e at most, in perchlorates, where our DFT code's match a calculation with all the electrons."}, "notes": ["Sites are numbered by element in the order of the structure's list, and are given only where an element's atoms differ by 0.05 e or more.", "A Bader charge is not an oxidation state: in a salt it's usually smaller, and in an alloy it also counts how the atoms share the space.", "Our own script averages the atoms' charges, and gives any maximum of the density on a bond between two like atoms of a non-metal or metalloid to those atoms.", "The values leave out spin–orbit coupling.", "The remaining notes are on the crystal's structure and ground state.", "The gap in r²SCAN is typically 20 to 30% too narrow, by our tests."], "caution": "The crystal's structure or ground state is in some doubt; see the notes after the results.", "structure": {"cell": {"a": 10.7, "b": 10.757, "c": 10.726}, "sites": [["Na", "8c", 0.1021, 0.1507, 0.1235], ["Na", "8c", 0.1045, 0.6602, 0.8822], ["Na", "8c", 0.1266, 0.6189, 0.1505], ["Na", "8c", 0.1453, 0.1087, 0.3897], ["Na", "8c", 0.1621, 0.6167, 0.6086], ["Tl", "8c", 0.117, 0.1138, 0.8496], ["O", "8c", 0.0005, 0.2442, 0.96], ["O", "8c", 0.0194, 0.5062, 0.7498], ["O", "8c", 0.2393, 0.2453, 0.753], ["O", "8c", 0.2442, 0.0416, 0.9918]], "relaxed_in": "r²SCAN", "starting_structure": "a calculated one from the Materials Project"}, "values": {"mean_charges_e": {"Na": 0.85, "Tl": 1.23, "O": -1.37}, "charges_of_unlike_sites_e": {"O1": -1.41, "O2": -1.32, "O3": -1.37, "O4": -1.36}, "mean_basin_volumes_Å3": {"Na": 9.3, "Tl": 23.1, "O": 21.2}}, "ground_state": {"method": "r²SCAN", "program": "our DFT code", "energy_above_hull_meV_per_atom": 0, "magnetic_order": "none"}, "notes_on_the_results": {"notes": ["The remaining notes are on the crystal's structure and ground state.", "Learned potentials relaxed some other structures of this formula and put them higher, and DFT didn't calculate them, so one may still be lower."]}, "run_times": {"this_property": ["Our DFT code, r²SCAN single point with Bader charges (80 atoms, 36 k-points): 44 s on 16 vCPUs (Intel Xeon)."]}}